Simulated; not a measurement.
{"formula": "SnSe2", "space_group": "Fd-3m", "property": "band gap", "method": {"name": "HSE06, without phonons or spin–orbit coupling, but for the values that name the coupling", "program": "dft"}, "notes": ["HSE06's band edges were sought on its k-mesh, at points where the ground state's bands lie at or near their edges, and where its own levels pointed to a narrower gap. So a place that symmetry doesn't fix is usually taken from those bands, and is only rough.", "The change that spin–orbit coupling makes to the gap is from HSE06 made self-consistent with it.", "Coordinates of k are in the reciprocal axes of the conventional cell."], "values": {"band_gap_eV": 0.93, "gap_type": "indirect", "valence_top_at": "near k = (0.6, 0.6, 0)", "conduction_bottom_at": "Γ", "least_direct_gap_eV": 1.17, "least_direct_gap_at": "Γ", "band_gap_with_spin_orbit_eV": 0.92, "least_direct_gap_with_spin_orbit_eV": 1.04}, "measured": ["Measured on SnSe2 (CdI2 type (C6), P-3m1): band gap 1.0 eV (indirect).", "Measured on SnSe2 (1T layered hexagonal (trigonal), P-3m1): band gap 1.21 eV (77.6 K, scanning tunneling spectroscopy).", "Measured on SnSe2 (P-3m1): band gap 1.23 eV (piezoreflectance and absorption).", "Measured on SnSe2 (CdI2 type, P-3m1): smallest direct gap 1.62 eV (single crystal, 300 K, forbidden direct transitions, optical absorption edge)."], "structure": {"origin_choice": 2, "cell": {"a": 10.843}, "sites": [["Sn", "16c", 0, 0, 0], ["Se", "32e", 0.2501, 0.2501, 0.2501]], "relaxed_in": "r²SCAN+rVV10", "starting_structure": "a guess, made by putting other elements into another crystal's structure, and relaxing or resizing it with learned potentials"}, "ground_state": {"method": "r²SCAN+rVV10", "program": "dft", "energy_above_hull_meV_per_atom": 6, "band_gap_eV": 0.54, "band_gap_with_spin_orbit_eV": 0.54, "magnetic_order": "none"}, "notes_on_the_results": {"notes": ["The remaining notes are on the crystal's structure and ground state.", "The crystal lies 6 meV per atom above another structure of this formula, a measured one (COD 1548807) in space group P-3m1."], "on_the_method": {"known_error": "In our tests on 27 semiconductors to which it gave under 1 eV, HSE06 missed the measured gap by 0.2 eV on average."}}, "run_times": {"this_property": ["HSE06 single point with band energies, 2 runs (12 atoms, bands at 1 k-point): 20 s (16 k-points) and 41 s (4×4×4 k-mesh) on 16 vCPUs (AMD EPYC).", "HSE06+SOC single point with band energies (12 atoms, 16 k-points, bands at 1 k-point): 81 s on 32 vCPUs (AMD EPYC).", "Together these used 59 vCPU-minutes."]}}